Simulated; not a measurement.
{"series": "O K edges: perfect cells of amorphous In–Ga–Zn oxide (In:Ga:Zn = 5:1:3)", "what_changes": "the cell, or the atom", "about": "These values are gathered from the members' own records, and the series may have further members that aren't given here. A pair of members is compared in the methods that have both. The methods disagree on it if two put it in opposite orders, each by more than any stated margin, and it's otherwise too close to tell if one is within that margin. Signs are counted likewise. A percentage is null where the mean size is within the margin. Agreement between methods doesn't show that they're right.", "quantities": [{"quantity": "the edge of an O drawn at random, in eV", "methods_and_checks": ["Plane-wave PAW DFT in VASP 6.6.1, with the potentials In_d, Ga_d_GW, Zn, O and H, at 450 eV, in a periodic amorphous cell of about 72 metal atoms, made self-consistent at the one k-point (¼, ¼, ¼). Each run begins with a rough one in PBEsol, which in a charged cell gives a BRMIX warning, as it starts from neutral atoms. Every run is a single point at a structure that r²SCAN relaxed in our DFT code, in a cell that a learned potential had quenched. The O K edge is the absorption of X-rays by one O's 1s electron, in the dipole approximation, as the mean of three polarisations. The cell is made self-consistent, without spin, with a whole 1s electron or half of one taken from that O and from the cell, in the meta-GGA r²SCAN or LAK. With that density held, the empty levels are found at four special k-points. A line's energy is its level, plus the cost in total energy of the whole hole in the same functional, plus one constant for each method, which puts crystalline ZnO's highest peak at 537.6 eV, the median of seven published spectra, which span 1.1 eV. Lines are Gaussians, 1 eV wide at half height, and there are no vibrations or excitations of a second electron. Everything is for 528 to 548 eV. The edge is where the cross-section first reaches 0.25 Mb, the mean energy is weighted by it, and a peak is a maximum that stands out by 3% of the highest. An initial-state shift is the depth of r²SCAN's 1s level with no hole, less the mean in the perfect cell. The O were drawn at random. In, Ga and Zn count as bonded to O within 2.65, 2.35 and 2.5 Å, and to H within 2.45, 2.2 and 2.25, and H to O within 1.3. At three sites in r²SCAN with a whole hole, a 3×3×3 mesh in place of the four k-points changed the cross-section by 1% on average, and moved the edge and peaks by at most 0.1 eV, though a faint peak can come or go. No larger cell was tried, and no second code has repeated a spectrum. Six measured peaks of crystalline β-Ga₂O₃, In₂O₃ and Mg(OH)₂ were compared with our nearest ones. On the scale that we had fixed beforehand, from the highest peaks of ZnO and MgO, r²SCAN's with a whole hole were 1.0 eV off on average, or 30% of the peaks' spacing, which misses our bar of 15%. That matched different peaks of MgO, so after seeing the spectra we set the scale here on ZnO alone. On it the miss is 0.5 eV (15%) with a whole hole in either functional, which is no fresh test. Half a hole does as well on the oxides, but gives no separate first peak in the hydroxide. The heights weren't checked, and we found no measured spectrum of a film like these or of a defect."], "members": [{"member": "cell 1, O 141 (In2Zn2)", "r²SCAN, whole hole": 531.96, "r²SCAN, half a hole": 531.76, "LAK, whole hole": 531.93}, {"member": "cell 1, O 143 (In2Zn2)", "r²SCAN, whole hole": 531.9, "r²SCAN, half a hole": 531.78, "LAK, whole hole": 531.89}, {"member": "cell 1, O 159 (InZn3)", "r²SCAN, whole hole": 532.13, "r²SCAN, half a hole": 531.99, "LAK, whole hole": 532.02}, {"member": "cell 1, O 165 (In3)", "r²SCAN, whole hole": 531.22, "r²SCAN, half a hole": 531.03, "LAK, whole hole": 531.2}, {"member": "cell 1, O 167 (In3)", "r²SCAN, whole hole": 531.31, "r²SCAN, half a hole": 531.15, "LAK, whole hole": 531.28}, {"member": "cell 1, O 72 (In2GaZn)", "r²SCAN, whole hole": 532.42, "r²SCAN, half a hole": 532.35, "LAK, whole hole": 532.4}, {"member": "cell 1, O 88 (In3Zn)", "r²SCAN, whole hole": 531.82, "r²SCAN, half a hole": 531.66, "LAK, whole hole": 531.76}, {"member": "cell 1, O 95 (In2Zn)", "r²SCAN, whole hole": 531.17, "r²SCAN, half a hole": 531.04, "LAK, whole hole": 531.16}, {"member": "cell 2, O 101 (In2Zn2)", "r²SCAN, whole hole": 531.94, "r²SCAN, half a hole": 531.8, "LAK, whole hole": 531.91}, {"member": "cell 2, O 104 (GaZn3)", "r²SCAN, whole hole": 533.12, "r²SCAN, half a hole": 533.13, "LAK, whole hole": 533.01}, {"member": "cell 2, O 129 (In4)", "r²SCAN, whole hole": 531.15, "r²SCAN, half a hole": 530.97, "LAK, whole hole": 531.11}, {"member": "cell 2, O 143 (In3Zn)", "r²SCAN, whole hole": 531.57, "r²SCAN, half a hole": 531.44, "LAK, whole hole": 531.5}, {"member": "cell 2, O 158 (InGaZn2)", "r²SCAN, whole hole": 532.0, "r²SCAN, half a hole": 531.92, "LAK, whole hole": 531.94}, {"member": "cell 2, O 74 (In3Zn)", "r²SCAN, whole hole": 531.45, "r²SCAN, half a hole": 531.15, "LAK, whole hole": 531.37}, {"member": "cell 2, O 76 (InZn3)", "r²SCAN, whole hole": 531.47, "r²SCAN, half a hole": 531.35, "LAK, whole hole": 531.37}, {"member": "cell 2, O 92 (In2Ga)", "r²SCAN, whole hole": 532.24, "r²SCAN, half a hole": 532.2, "LAK, whole hole": 532.23}, {"member": "cell 3, O 110 (In2Zn2)", "r²SCAN, whole hole": 531.72, "r²SCAN, half a hole": 531.62, "LAK, whole hole": 531.54}, {"member": "cell 3, O 118 (In2Zn2)", "r²SCAN, whole hole": 531.56, "r²SCAN, half a hole": 531.34, "LAK, whole hole": 531.48}, {"member": "cell 3, O 134 (In2Zn2)", "r²SCAN, whole hole": 532.02, "r²SCAN, half a hole": 531.84, "LAK, whole hole": 531.92}, {"member": "cell 3, O 160 (In2Ga)", "r²SCAN, whole hole": 531.66, "r²SCAN, half a hole": 531.55, "LAK, whole hole": 531.59}, {"member": "cell 3, O 74 (InGaZn2)", "r²SCAN, whole hole": 531.96, "r²SCAN, half a hole": 531.79, "LAK, whole hole": 531.85}, {"member": "cell 3, O 78 (In2Ga)", "r²SCAN, whole hole": 532.04, "r²SCAN, half a hole": 532.02, "LAK, whole hole": 531.99}, {"member": "cell 3, O 84 (In2Zn2)", "r²SCAN, whole hole": 531.84, "r²SCAN, half a hole": 531.68, "LAK, whole hole": 531.77}, {"member": "cell 3, O 88 (In3)", "r²SCAN, whole hole": 531.29, "r²SCAN, half a hole": 531.12, "LAK, whole hole": 531.25}, {"member": "cell 4, O 119 (In3Zn)", "r²SCAN, whole hole": 532.18, "r²SCAN, half a hole": 532.05, "LAK, whole hole": 532.15}, {"member": "cell 4, O 123 (In2GaZn)", "r²SCAN, whole hole": 531.86, "r²SCAN, half a hole": 531.8, "LAK, whole hole": 531.76}, {"member": "cell 4, O 131 (In3Zn)", "r²SCAN, whole hole": 531.21, "r²SCAN, half a hole": 531.23, "LAK, whole hole": 531.08}, {"member": "cell 4, O 149 (In2GaZn)", "r²SCAN, whole hole": 532.34, "r²SCAN, half a hole": 532.36, "LAK, whole hole": 532.3}, {"member": "cell 4, O 154 (In2Zn)", "r²SCAN, whole hole": 531.43, "r²SCAN, half a hole": 531.27, "LAK, whole hole": 531.4}, {"member": "cell 4, O 72 (In3Ga)", "r²SCAN, whole hole": 531.96, "r²SCAN, half a hole": 531.77, "LAK, whole hole": 531.92}, {"member": "cell 4, O 80 (In2Zn)", "r²SCAN, whole hole": 530.94, "r²SCAN, half a hole": 530.79, "LAK, whole hole": 530.94}, {"member": "cell 4, O 82 (In3)", "r²SCAN, whole hole": 531.26, "r²SCAN, half a hole": 531.08, "LAK, whole hole": 531.24}, {"member": "cell 5, O 102 (InZn3)", "r²SCAN, whole hole": 532.03, "r²SCAN, half a hole": 531.94, "LAK, whole hole": 531.79}, {"member": "cell 5, O 109 (In2Ga)", "r²SCAN, whole hole": 531.99, "r²SCAN, half a hole": 531.82, "LAK, whole hole": 531.95}, {"member": "cell 5, O 136 (In2Zn)", "r²SCAN, whole hole": 531.3, "r²SCAN, half a hole": 531.28, "LAK, whole hole": 531.29}, {"member": "cell 5, O 140 (In3Zn)", "r²SCAN, whole hole": 531.39, "r²SCAN, half a hole": 531.26, "LAK, whole hole": 531.33}, {"member": "cell 5, O 149 (GaZn3)", "r²SCAN, whole hole": 532.7, "r²SCAN, half a hole": 532.82, "LAK, whole hole": 532.6}, {"member": "cell 5, O 80 (In3Zn)", "r²SCAN, whole hole": 531.81, "r²SCAN, half a hole": 531.66, "LAK, whole hole": 531.81}, {"member": "cell 5, O 85 (In2Zn)", "r²SCAN, whole hole": 531.45, "r²SCAN, half a hole": 531.39, "LAK, whole hole": 531.44}, {"member": "cell 5, O 98 (In2Ga)", "r²SCAN, whole hole": 531.91, "r²SCAN, half a hole": 531.9, "LAK, whole hole": 531.88}, {"member": "cell 6, O 107 (In2Ga)", "r²SCAN, whole hole": 531.78, "r²SCAN, half a hole": 531.79, "LAK, whole hole": 531.74}, {"member": "cell 6, O 109 (In3Zn)", "r²SCAN, whole hole": 531.41, "r²SCAN, half a hole": 531.25, "LAK, whole hole": 531.36}, {"member": "cell 6, O 127 (In2Zn2)", "r²SCAN, whole hole": 531.68, "r²SCAN, half a hole": 531.51, "LAK, whole hole": 531.64}, {"member": "cell 6, O 138 (In3Ga)", "r²SCAN, whole hole": 531.85, "r²SCAN, half a hole": 531.71, "LAK, whole hole": 531.84}, {"member": "cell 6, O 77 (InGaZn2)", "r²SCAN, whole hole": 532.4, "r²SCAN, half a hole": 532.31, "LAK, whole hole": 532.36}, {"member": "cell 6, O 81 (InGa2Zn)", "r²SCAN, whole hole": 532.57, "r²SCAN, half a hole": 532.51, "LAK, whole hole": 532.56}, {"member": "cell 6, O 86 (In2Zn2)", "r²SCAN, whole hole": 531.31, "r²SCAN, half a hole": 531.06, "LAK, whole hole": 531.2}, {"member": "cell 6, O 91 (In2Zn2)", "r²SCAN, whole hole": 531.38, "r²SCAN, half a hole": 531.18, "LAK, whole hole": 531.28}], "agreement": {"margin": 0.1, "all methods": {"on_each_member's_sign": {"agree": 48, "disagree": 0}, "on_each_pair's_order": {"agree": 896, "disagree": 9, "too_close_to_tell": 223}}, "r²SCAN, half a hole against r²SCAN, whole hole": {"on_each_member's_sign": {"agree": 48, "disagree": 0}, "on_each_pair's_order": {"agree": 922, "disagree": 1, "too_close_to_tell": 205}, "mean_difference": -0.118, "mean_absolute_difference_as_percent_of_the_mean_size": 0.0, "mean_absolute_difference_in_changes_between_members_as_percent_of_their_mean_size": 17.4}, "LAK, whole hole against r²SCAN, whole hole": {"on_each_member's_sign": {"agree": 48, "disagree": 0}, "on_each_pair's_order": {"agree": 926, "disagree": 0, "too_close_to_tell": 202}, "mean_difference": -0.0577, "mean_absolute_difference_as_percent_of_the_mean_size": 0.0, "mean_absolute_difference_in_changes_between_members_as_percent_of_their_mean_size": 10.0}}}, {"quantity": "the mean energy of an O drawn at random, in eV", "methods_and_checks": ["Plane-wave PAW DFT in VASP 6.6.1, with the potentials In_d, Ga_d_GW, Zn, O and H, at 450 eV, in a periodic amorphous cell of about 72 metal atoms, made self-consistent at the one k-point (¼, ¼, ¼). Each run begins with a rough one in PBEsol, which in a charged cell gives a BRMIX warning, as it starts from neutral atoms. Every run is a single point at a structure that r²SCAN relaxed in our DFT code, in a cell that a learned potential had quenched. The O K edge is the absorption of X-rays by one O's 1s electron, in the dipole approximation, as the mean of three polarisations. The cell is made self-consistent, without spin, with a whole 1s electron or half of one taken from that O and from the cell, in the meta-GGA r²SCAN or LAK. With that density held, the empty levels are found at four special k-points. A line's energy is its level, plus the cost in total energy of the whole hole in the same functional, plus one constant for each method, which puts crystalline ZnO's highest peak at 537.6 eV, the median of seven published spectra, which span 1.1 eV. Lines are Gaussians, 1 eV wide at half height, and there are no vibrations or excitations of a second electron. Everything is for 528 to 548 eV. The edge is where the cross-section first reaches 0.25 Mb, the mean energy is weighted by it, and a peak is a maximum that stands out by 3% of the highest. An initial-state shift is the depth of r²SCAN's 1s level with no hole, less the mean in the perfect cell. The O were drawn at random. In, Ga and Zn count as bonded to O within 2.65, 2.35 and 2.5 Å, and to H within 2.45, 2.2 and 2.25, and H to O within 1.3. At three sites in r²SCAN with a whole hole, a 3×3×3 mesh in place of the four k-points changed the cross-section by 1% on average, and moved the edge and peaks by at most 0.1 eV, though a faint peak can come or go. No larger cell was tried, and no second code has repeated a spectrum. Six measured peaks of crystalline β-Ga₂O₃, In₂O₃ and Mg(OH)₂ were compared with our nearest ones. On the scale that we had fixed beforehand, from the highest peaks of ZnO and MgO, r²SCAN's with a whole hole were 1.0 eV off on average, or 30% of the peaks' spacing, which misses our bar of 15%. That matched different peaks of MgO, so after seeing the spectra we set the scale here on ZnO alone. On it the miss is 0.5 eV (15%) with a whole hole in either functional, which is no fresh test. Half a hole does as well on the oxides, but gives no separate first peak in the hydroxide. The heights weren't checked, and we found no measured spectrum of a film like these or of a defect."], "members": [{"member": "cell 1, O 141 (In2Zn2)", "r²SCAN, whole hole": 538.29, "r²SCAN, half a hole": 538.46, "LAK, whole hole": 538.26}, {"member": "cell 1, O 143 (In2Zn2)", "r²SCAN, whole hole": 538.29, "r²SCAN, half a hole": 538.47, "LAK, whole hole": 538.24}, {"member": "cell 1, O 159 (InZn3)", "r²SCAN, whole hole": 538.61, "r²SCAN, half a hole": 538.88, "LAK, whole hole": 538.53}, {"member": "cell 1, O 165 (In3)", "r²SCAN, whole hole": 538.2, "r²SCAN, half a hole": 538.27, "LAK, whole hole": 538.19}, {"member": "cell 1, O 167 (In3)", "r²SCAN, whole hole": 537.93, "r²SCAN, half a hole": 537.92, "LAK, whole hole": 537.92}, {"member": "cell 1, O 72 (In2GaZn)", "r²SCAN, whole hole": 538.31, "r²SCAN, half a hole": 538.6, "LAK, whole hole": 538.28}, {"member": "cell 1, O 88 (In3Zn)", "r²SCAN, whole hole": 538.14, "r²SCAN, half a hole": 538.28, "LAK, whole hole": 538.12}, {"member": "cell 1, O 95 (In2Zn)", "r²SCAN, whole hole": 538.19, "r²SCAN, half a hole": 538.31, "LAK, whole hole": 538.16}, {"member": "cell 2, O 101 (In2Zn2)", "r²SCAN, whole hole": 538.44, "r²SCAN, half a hole": 538.74, "LAK, whole hole": 538.41}, {"member": "cell 2, O 104 (GaZn3)", "r²SCAN, whole hole": 538.9, "r²SCAN, half a hole": 539.29, "LAK, whole hole": 538.84}, {"member": "cell 2, O 129 (In4)", "r²SCAN, whole hole": 538.36, "r²SCAN, half a hole": 538.43, "LAK, whole hole": 538.37}, {"member": "cell 2, O 143 (In3Zn)", "r²SCAN, whole hole": 538.52, "r²SCAN, half a hole": 538.64, "LAK, whole hole": 538.5}, {"member": "cell 2, O 158 (InGaZn2)", "r²SCAN, whole hole": 538.12, "r²SCAN, half a hole": 538.4, "LAK, whole hole": 538.1}, {"member": "cell 2, O 74 (In3Zn)", "r²SCAN, whole hole": 538.32, "r²SCAN, half a hole": 538.44, "LAK, whole hole": 538.32}, {"member": "cell 2, O 76 (InZn3)", "r²SCAN, whole hole": 538.26, "r²SCAN, half a hole": 538.42, "LAK, whole hole": 538.24}, {"member": "cell 2, O 92 (In2Ga)", "r²SCAN, whole hole": 538.07, "r²SCAN, half a hole": 538.4, "LAK, whole hole": 538.02}, {"member": "cell 3, O 110 (In2Zn2)", "r²SCAN, whole hole": 538.78, "r²SCAN, half a hole": 538.99, "LAK, whole hole": 538.72}, {"member": "cell 3, O 118 (In2Zn2)", "r²SCAN, whole hole": 538.44, "r²SCAN, half a hole": 538.58, "LAK, whole hole": 538.41}, {"member": "cell 3, O 134 (In2Zn2)", "r²SCAN, whole hole": 538.29, "r²SCAN, half a hole": 538.47, "LAK, whole hole": 538.26}, {"member": "cell 3, O 160 (In2Ga)", "r²SCAN, whole hole": 538.71, "r²SCAN, half a hole": 538.92, "LAK, whole hole": 538.68}, {"member": "cell 3, O 74 (InGaZn2)", "r²SCAN, whole hole": 538.76, "r²SCAN, half a hole": 539.08, "LAK, whole hole": 538.75}, {"member": "cell 3, O 78 (In2Ga)", "r²SCAN, whole hole": 538.7, "r²SCAN, half a hole": 538.96, "LAK, whole hole": 538.67}, {"member": "cell 3, O 84 (In2Zn2)", "r²SCAN, whole hole": 538.54, "r²SCAN, half a hole": 538.7, "LAK, whole hole": 538.52}, {"member": "cell 3, O 88 (In3)", "r²SCAN, whole hole": 538.35, "r²SCAN, half a hole": 538.5, "LAK, whole hole": 538.35}, {"member": "cell 4, O 119 (In3Zn)", "r²SCAN, whole hole": 538.03, "r²SCAN, half a hole": 538.29, "LAK, whole hole": 538.01}, {"member": "cell 4, O 123 (In2GaZn)", "r²SCAN, whole hole": 538.46, "r²SCAN, half a hole": 538.64, "LAK, whole hole": 538.43}, {"member": "cell 4, O 131 (In3Zn)", "r²SCAN, whole hole": 538.3, "r²SCAN, half a hole": 538.48, "LAK, whole hole": 538.26}, {"member": "cell 4, O 149 (In2GaZn)", "r²SCAN, whole hole": 538.37, "r²SCAN, half a hole": 538.71, "LAK, whole hole": 538.35}, {"member": "cell 4, O 154 (In2Zn)", "r²SCAN, whole hole": 538.49, "r²SCAN, half a hole": 538.66, "LAK, whole hole": 538.46}, {"member": "cell 4, O 72 (In3Ga)", "r²SCAN, whole hole": 538.59, "r²SCAN, half a hole": 538.8, "LAK, whole hole": 538.59}, {"member": "cell 4, O 80 (In2Zn)", "r²SCAN, whole hole": 538.12, "r²SCAN, half a hole": 538.21, "LAK, whole hole": 538.06}, {"member": "cell 4, O 82 (In3)", "r²SCAN, whole hole": 538.6, "r²SCAN, half a hole": 538.78, "LAK, whole hole": 538.61}, {"member": "cell 5, O 102 (InZn3)", "r²SCAN, whole hole": 538.6, "r²SCAN, half a hole": 538.79, "LAK, whole hole": 538.52}, {"member": "cell 5, O 109 (In2Ga)", "r²SCAN, whole hole": 538.84, "r²SCAN, half a hole": 539.04, "LAK, whole hole": 538.83}, {"member": "cell 5, O 136 (In2Zn)", "r²SCAN, whole hole": 538.23, "r²SCAN, half a hole": 538.36, "LAK, whole hole": 538.22}, {"member": "cell 5, O 140 (In3Zn)", "r²SCAN, whole hole": 538.23, "r²SCAN, half a hole": 538.32, "LAK, whole hole": 538.21}, {"member": "cell 5, O 149 (GaZn3)", "r²SCAN, whole hole": 538.67, "r²SCAN, half a hole": 538.99, "LAK, whole hole": 538.59}, {"member": "cell 5, O 80 (In3Zn)", "r²SCAN, whole hole": 538.18, "r²SCAN, half a hole": 538.35, "LAK, whole hole": 538.17}, {"member": "cell 5, O 85 (In2Zn)", "r²SCAN, whole hole": 538.52, "r²SCAN, half a hole": 538.73, "LAK, whole hole": 538.44}, {"member": "cell 5, O 98 (In2Ga)", "r²SCAN, whole hole": 538.68, "r²SCAN, half a hole": 538.94, "LAK, whole hole": 538.67}, {"member": "cell 6, O 107 (In2Ga)", "r²SCAN, whole hole": 538.06, "r²SCAN, half a hole": 538.29, "LAK, whole hole": 538.0}, {"member": "cell 6, O 109 (In3Zn)", "r²SCAN, whole hole": 538.79, "r²SCAN, half a hole": 538.97, "LAK, whole hole": 538.77}, {"member": "cell 6, O 127 (In2Zn2)", "r²SCAN, whole hole": 538.64, "r²SCAN, half a hole": 538.86, "LAK, whole hole": 538.62}, {"member": "cell 6, O 138 (In3Ga)", "r²SCAN, whole hole": 538.67, "r²SCAN, half a hole": 538.92, "LAK, whole hole": 538.69}, {"member": "cell 6, O 77 (InGaZn2)", "r²SCAN, whole hole": 538.28, "r²SCAN, half a hole": 538.59, "LAK, whole hole": 538.25}, {"member": "cell 6, O 81 (InGa2Zn)", "r²SCAN, whole hole": 538.63, "r²SCAN, half a hole": 538.98, "LAK, whole hole": 538.62}, {"member": "cell 6, O 86 (In2Zn2)", "r²SCAN, whole hole": 538.42, "r²SCAN, half a hole": 538.6, "LAK, whole hole": 538.38}, {"member": "cell 6, O 91 (In2Zn2)", "r²SCAN, whole hole": 538.54, "r²SCAN, half a hole": 538.64, "LAK, whole hole": 538.52}], "agreement": {"margin": 0.1, "all methods": {"on_each_member's_sign": {"agree": 48, "disagree": 0}, "on_each_pair's_order": {"agree": 770, "disagree": 2, "too_close_to_tell": 356}}, "r²SCAN, half a hole against r²SCAN, whole hole": {"on_each_member's_sign": {"agree": 48, "disagree": 0}, "on_each_pair's_order": {"agree": 797, "disagree": 1, "too_close_to_tell": 330}, "mean_difference": 0.201, "mean_absolute_difference_as_percent_of_the_mean_size": 0.0, "mean_absolute_difference_in_changes_between_members_as_percent_of_their_mean_size": 34.5}, "LAK, whole hole against r²SCAN, whole hole": {"on_each_member's_sign": {"agree": 48, "disagree": 0}, "on_each_pair's_order": {"agree": 841, "disagree": 0, "too_close_to_tell": 287}, "mean_difference": -0.0277, "mean_absolute_difference_as_percent_of_the_mean_size": 0.0, "mean_absolute_difference_in_changes_between_members_as_percent_of_their_mean_size": 9.5}}}]}